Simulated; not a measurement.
{"formula": "PdVSe4", "space_group": "C2/m", "property": "orbital make-up of the electronic states", "method": {"name": "r²SCAN+rVV10, with Löwdin's projections of the states", "program": "our DFT code", "known_error": "In our tests on 61 crystals, our DFT code and VASP agreed within 0.05 eV on a centre and 1 point on a share nine times in ten, but another choice of orbitals often changes a share by 10 to 60% of itself, and typically moves a centre by 0.1 eV, or by 0.3 for an early metal's d and 0.7 for a metal's p."}, "notes": ["Our DFT code projects the states on free atoms' orbitals, made orthogonal by Löwdin's method, and our own script averages over energy, so counts and shares are approximate.", "A shell's centre is the mean energy of the middle 80% of its filled states, over all its element's atoms, and its marks are the means around their 10% and 90% points. Its count includes its share of the bonds, so a formally empty shell has one too.", "Energies are from the Fermi level, and states are counted down to −12 eV, or −17 for V 3d and Se 4p. A shell may have gaps between its marks, so its centre is a mean and needn't be a level. Weight in a distant band can pull a mark far out, and the centre too.", "Densities of states are of both spins, and are converged to about 5%, except beside narrow peaks and in dips. Those at the Fermi level are averaged over about 0.1 eV, so beside a steep edge they take in its tail.", "The rest of the states lies in shells that aren't named, such as most elements' outer s, or in no orbital, as between the atoms. Most metals' empty p shells aren't projected on, so their neighbours' counts and shares take in part of that weight.", "These states are calculated without spin–orbit coupling, which would split Se 4p.", "The remaining notes are on the crystal's structure and ground state.", "Without a U, r²SCAN+rVV10 can turn an insulating sulfide or selenide with moments into a metal, as r²SCAN did GaV₄S₈ in our tests, though most such metals had no gap in HSE06 either.", "r²SCAN+rVV10 can give a metal moments that are too large, or that the real one lacks, and can choose the wrong order."], "values": {"filled_shells": {"Pd 4d": {"electrons_per_atom": 8.7, "centre_eV": -3.99, "lower_mark_eV": -5.4, "upper_mark_eV": -1.9}, "V 3d": {"electrons_per_atom": 3.7, "centre_eV": -2.05, "lower_mark_eV": -5.4, "upper_mark_eV": -0.4}, "Se 4p": {"electrons_per_atom": 4.4, "centre_eV": -3.11, "lower_mark_eV": -5.5, "upper_mark_eV": -0.9}}, "states_at_the_fermi_level_per_eV_per_atom": 0.36, "mean_states_per_eV_per_atom_in_ranges_from_the_fermi_level": {"−1.5 to 0 eV": 0.61, "−0.3 to 0 eV": 0.39, "0 to 0.3 eV": 0.45, "0 to 1.5 eV": 0.56}, "shares_at_the_fermi_level_percent": {"Se 4p": 54, "V 3d": 37, "Pd 4d": 5, "the rest": 3}, "states_at_the_fermi_level_per_eV_per_atom_of_its_element": {"Pd 4d": 0.12, "V 3d": 0.79, "Se 4p": 0.29}}, "structure": {"cell": {"a": 12.733, "b": 3.539, "c": 6.325, "beta": 120.18}, "sites": [["Pd", "2a", 0, 0, 0], ["V", "2d", 0, 0.5, 0.5], ["Se", "4i", 0.1281, 0, 0.4613], ["Se", "4i", 0.3706, 0, 0.04]], "relaxed_in": "r²SCAN+rVV10", "starting_structure": "a calculated one from the Alexandria database"}, "ground_state": {"method": "r²SCAN+rVV10", "program": "our DFT code", "energy_above_hull_meV_per_atom": 52, "magnetic_order": "antiferromagnetic"}, "notes_on_the_results": {"notes": ["Within 1.5 eV of the Fermi level the density of states, per eV and atom and averaged over about 0.1 eV, is highest (0.87) at +0.65 eV. Within 1.5 eV of the Fermi level it is lowest (0.35) at −0.05 eV."]}, "run_times": {"this_property": ["Our DFT code, r²SCAN+rVV10 single point with density of states (12 atoms, 240 k-points, 1,254-point k-mesh for the density of states, spin-polarised): 1.9 min on 16 vCPUs (Intel Xeon)."]}}